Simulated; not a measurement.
{"formula": "CsErZnSe3", "space_group": "Cmcm", "property": "relaxed structure and ground state", "method": {"name": "vdW-DF3-opt2", "program": "VASP 6.6.1", "in_general": "The crystal is relaxed with density functional theory in VASP, a plane-wave PAW code, using vdW-DF3-opt2, a nonlocal van der Waals functional, with spin. DFT starts from a learned potential's guess (PET-MAD or PET-OMat) where that lies near the starting structure, and from the starting structure too where the guess goes far. A few collinear magnetic orders are tried wherever a moment survives, and the relaxation keeps the starting symmetry unless such an order lowers it. All this is at 0 K, for perfectly ordered crystals, without zero-point energy, spin–orbit coupling or a Hubbard U. VASP gives the energies, forces and stresses, and our own optimiser moves the atoms and the cell, with the stress corrected for the finite cutoff.", "caveats": ["Holding 4f in the core can leave false steps in formation energy against La and Lu, which keep it in the valence. We haven't measured them in vdW-DF3-opt2. A frozen 4f shell overstates the lanthanides' contraction. In our r²SCAN tests against measured cells, insulators' volumes were typically 2% too large with Pr or Nd and 1 to 2% too small with Dy to Tm, against 0.5% too large with Y, La or Lu.", "Our PAW files hold the 4f electrons of Er in the core, as those of a trivalent ion, so its 4f moments and levels are left out unless a method treats that shell by name."]}, "notes": ["Er is calculated as trivalent, with its 4f electrons held in the core, so their moment and levels are left out.", "Holding 4f in the core can leave false steps in formation energy against La and Lu, which keep it in the valence. We haven't measured them in vdW-DF3-opt2. A frozen 4f shell overstates the lanthanides' contraction. In our r²SCAN tests against measured cells, insulators' volumes were typically 2% too large with Pr or Nd and 1 to 2% too small with Dy to Tm, against 0.5% too large with Y, La or Lu."], "values": {"volume_Å3_per_atom": 28.98, "density_g_per_cm3": 5.75, "formation_energy_eV_per_atom": -1.443, "band_gap_eV": 2.06, "least_direct_gap_eV": 2.06, "magnetic_order_without_4f_moments": "none"}, "structure": {"cell": {"a": 4.099, "b": 15.734, "c": 10.785}, "sites": [["Cs", "4c", 0, 0.2576, 0.25], ["Er", "4a", 0, 0, 0], ["Zn", "4c", 0, 0.5406, 0.25], ["Se", "4c", 0, 0.944, 0.25], ["Se", "8f", 0, 0.3803, 0.5552]], "relaxed_in": "vdW-DF3-opt2", "starting_structure": "a measured one from the Crystallography Open Database", "before_relaxation": {"space_group": "Cmcm", "cell": {"a": 4.117, "b": 15.816, "c": 10.857}, "sites": [["Cs", "4c", 0, 0.2589, 0.25], ["Er", "4a", 0, 0, 0], ["Zn", "4c", 0, 0.5405, 0.25], ["Se", "4c", 0, 0.9456, 0.25], ["Se", "8f", 0, 0.3819, 0.5566]]}}, "measured": ["Measured at 153 K: a = 4.117 Å, b = 15.816 Å and c = 10.857 Å (Mitchell et al., Inorganic Chemistry, 2002; COD 4317674). The relaxed volume is 1.6% smaller. In the measured cell, the relaxed fractional coordinates put every atom within 0.03 Å of its measured place."], "notes_on_the_results": {"notes": ["Relaxed CsErZnSe₃: space group Cmcm, 12 atoms in the primitive cell, 28.98 Å³ per atom, 5.75 g/cm³", "Neighbours: Cs has 8 Se (2 at 3.58, 4 at 3.65 and 2 at 3.82 Å). Er has 6 Se (2 at 2.84 and 4 at 2.85 Å) [ErSe₆ octahedron]. Zn has 4 Se (2 at 2.44 and 2 at 2.55 Å) [ZnSe₄ tetrahedron, angles 107 to 119°]. Se1 has 2 Zn at 2.55 Å (107° apart), 2 Er at 2.84 Å and 2 Cs at 3.58 Å. Se2 has 1 Zn at 2.44 Å, 2 Er at 2.85 Å and 3 Cs (2 at 3.65 and 1 at 3.82 Å). The shortest Er–Zn distance is 3.45 Å and Cs–Zn 3.98 Å.", "Formation energy: −1.443 eV per atom, from bcc Cs (space group Im-3m), hcp Er (space group P6_3/mmc), hcp Zn (space group P6_3/mmc) and trigonal Se (space group P3_121).", "Magnetism: no moments survive from a start with parallel spins. Er's 4f moment is left out, since its 4f electrons are held in the core.", "Band gap (vdW-DF3-opt2): 2.06 eV, direct, at Γ."]}, "run_times": {"this_calculation": ["The learned potential PET-OMat, first guess at the structure, which DFT may not use (12 atoms): 10 s on 4 vCPUs (AMD EPYC).", "VASP, vdW-DF3-opt2 single point, 2 runs (12 atoms): 69 s (20 k-points, spin-polarised, light settings) and 1.9 min (81 k-points) on 16 vCPUs.", "The learned potential PET-OMat, finite-difference Hessian to precondition DFT's relaxation (12 atoms): 15 s on 4 vCPUs (AMD EPYC).", "VASP, vdW-DF3-opt2 relaxation (12 atoms, 20 k-points, 4 steps): 3.1 min on 16 vCPUs (Intel Xeon).", "VASP, vdW-DF3-opt2 single point with band energies (12 atoms, 48 k-points, bands at 56 k-points): 2.3 min on 16 vCPUs (Intel Xeon).", "Together these used 2.3 vCPU-hours."]}}